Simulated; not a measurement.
{"formula": "SrAu10Ga2", "space_group": "Fmmm", "property": "optical response and colour of a metal", "method": {"name": "r²SCAN", "program": "dft", "known_error": "In our tests on 21 metals, its reflectance near 633 nm missed the measured one by 4 percentage points in the median, but by 19 to 28 in copper, TiN and AuAl₂, and in an earlier test by 38 in VN."}, "notes": ["The spectrum is that of independent particles, without local fields or spin–orbit coupling. The free electrons' damping isn't calculated, but taken as 0.1 eV. The transitions between bands are smeared by 0.1 eV, and their lifetimes, which would smooth peaks and dips, are left out.", "A reflectance is a flat surface's at normal incidence, and the colour is that of its mirror reflection in daylight. They and ε are means over polarisations. The film is free-standing and has that mean ε, and the sunlight is AM1.5G. The sphere is far smaller than the wavelength, and a value for a range is a mean over photon energy.", "r²SCAN puts the filled d bands of Au too high, so any transitions from them begin too low, in a true metal by some tenths of an eV.", "The lowest plasmon is taken as the first energy at which ε₁ rises through zero with an ε₂ under 2, or under 5 if that zero is sharp."], "values": {"unscreened_plasma_energy_of_free_electrons_eV": 4.9, "least_unscreened_plasma_energy_over_polarisations_eV": 4.15, "polarisation_of_plasmon_and_onset": "along a", "lowest_plasmon_eV": null, "interband_onset_eV": null, "reflectance_percent": {"450 nm": 64, "550 nm": 74, "633 nm": 75, "650 nm": 75}, "permittivity_at_633_nm": {"ε1": -17, "ε2": 17}, "interband_ε2": {"0.5 eV": 94, "0.75 eV": 74, "1 eV": 57, "1.25 eV": 41, "1.5 eV": 29, "2 eV": 16, "3 eV": 6.7, "5 eV": 4.9}, "plasmonic_quality_−ε1/ε2_at_633_nm": 1.0, "colour_CIELAB": {"L*": 89, "a*": -2, "b*": 9, "C*": 9}, "sunlight_absorbed_by_an_opaque_piece_percent": 27, "daylight_through_a_10_nm_film_percent": 28, "width_of_hyperbolic_range_eV": 0.0, "absorption_of_a_small_sphere_in_water_um2_per_um3": {"400 to 700 nm": 23, "700 to 1350 nm": 2.8}, "mean_interband_ε2_from_800_to_2500_nm": 58}, "structure": {"cell": {"a": 5.521, "b": 12.4, "c": 14.514}, "sites": [["Sr", "4a", 0, 0, 0], ["Au", "8e", 0.25, 0.25, 0], ["Au", "16m", 0, 0.1134, 0.3778], ["Au", "16m", 0, 0.1628, 0.1701], ["Ga", "8d", 0.25, 0, 0.25]], "relaxed_in": "r²SCAN", "starting_structure": "a calculated one from the Alexandria database"}, "ground_state": {"method": "r²SCAN", "program": "dft", "energy_above_hull_meV_per_atom": 36, "magnetic_order": "none"}, "notes_on_the_results": {"notes": ["The free electrons' plasma energy is 4.90 eV (5.4 along a, 5.0 along b and 4.2 along c). The plasmon is given for light polarised along a, where the crystal conducts best. That polarisation's ε₁ first rises through zero at 7.39 eV, but with an ε₂ of 3.3 that is too damped to count as a plasmon. With such a loss a zero counts only if its width is under a fifth of its energy, and this one's width is more than that energy. That polarisation has no plasmon up to 22 eV.", "For light polarised along a, the ε₂ of the transitions between bands is already over 1 at 0.3 eV, the lowest energy that is looked at, so no onset is given.", "At 633 nm, by axis, ε is −19 + 10i along a, −18 + 18i along b and −15 + 24i along c. Depending on the polarisation, it reflects 82% along a, 75% along b and 70% along c, a contrast of 12 points.", "The absorption of a small sphere of it in water has no strong, clear peak between 0.5 and 5 eV, but rises to 86 μm² per μm³ by 5 eV. The sphere's plasmon needs ε₁ near −3.5 and a small ε₂.", "From 6.11 eV to 7.38 eV, ε₁ is negative for one polarisation and positive for another. But to count as hyperbolic it has to be larger in size than ε₂ in both, and no such range is 0.05 eV wide. Within that stretch it comes nearest at 6.72 eV, where ε is −0.24 + 3.8i along a, 0.47 + 4.1i along b and 0.21 + 3.6i along c."]}, "run_times": {"this_property": ["r²SCAN single point with independent-particle optics (13 atoms, 256 k-points, 128-point k-mesh for the optics, 192 bands, k·p interpolation between the k-points): 1.8 min on 4 vCPUs (AMD EPYC)."]}}